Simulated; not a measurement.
{"step": "SiCH2CHCH2* → CH2CHCH2* + Si*", "face": "MnP-type RhSi(011)", "about": "Part of a network of reactions for the thermal atomic layer deposition of RhSi on itself. The slab was cut from the crystal at rev-vdW-DF2's lattice (a = 5.570, b = 3.107, c = 6.393 Å), and is 7.0 Å thick, with its lowest 50% of atoms held and Si outermost. In rev-vdW-DF2 it had the lowest surface energy of 38 endings of 9 low-index faces that aren't polar, each in its smallest cell, at chemical potentials midway between those of the film's equilibria with its two neighbouring solids. In rev-vdW-DF2's tests of this slab with Cl, CO and an adatom, a finer k-mesh than the energies' moved an energy of adsorption by up to 0.02 eV (1.2%), and more held layers by 0.05 eV (3.8%), where the percentages are of those energies' mean size. The film is taken to be this form of the crystal, though it may grow in another, or be amorphous.", "method": "Plane-wave PAW DFT in our DFT code. rev-vdW-DF2 made the structures and vibrations, from starts that learned potentials proposed, and r²SCAN+rVV10, optB88-vdW and RPBE are single points on those structures. optB88-vdW is close kin to rev-vdW-DF2, so their agreement shows little, and RPBE has no dispersion, so it binds large fragments too weakly. A star marks what is adsorbed. Each fragment is alone in its cell on a clean face, where a film that grows is crowded and rough. Energies are electronic, with no zero-point energy unless they say so. The slab is Rh48Si48, with its lowest 48 atoms held, in a cell of 1.58 nm² by 25 Å, with a dipole correction. Its k-mesh is 2×2 shifted for structures and 2×2 shifted for energies, which are extrapolated from a Gaussian smearing of 0.2 eV. Each energy had a search for lower electronic states. rev-vdW-DF2's also tested for a magnet, and the other methods have spin only where it found one. Wavenumbers are with the slab held still, so by the reduced mass the stretch of a bond to one of its atoms is too low, by up to about half where that atom is much the lighter. Reactants and products are each at their lowest found, and apart, from runs that aren't among those timed here. Atoms count as bonded within 1.22 times the sum of their covalent radii plus 0.1 Å, and hollows of different stacking aren't told apart.", "search": "The learned potential PET-MAD began 18 scans and 40 guesses with the bonds half made, and refined the lowest, which it also tried at 24 other places. Another learned potential climbed from 32 copies of the lowest tops. DFT tried 3 of the lowest paths, and a lower one may exist. Moves between sites and conformers are taken to be faster than the step. One calculator jumped between all these structures, which is the likely cause of any warning on its trajectory's energy.", "known_errors": ["Against 15 barriers of small molecules on Ru, Rh, Ir and NiAl, derived from measurements (three are those of functionals that match molecular beams, one of them RPBE), the mean absolute error was 0.41 eV (46% of the mean size) in rev-vdW-DF2, 0.50 (55%) in r²SCAN+rVV10, 0.35 (39%) in optB88-vdW and 0.16 (18%) in RPBE. On average rev-vdW-DF2 put the 7 from the gas 0.56 eV (77%) too low, the 5 splittings on the surface 0.29 eV (31%) too low and the 3 recombinations 0.28 eV (22%) too high. In rev-vdW-DF2, 29 differences between them of over 0.2 eV (0.87 on average) were 58% off, and 86% had the right sign. So rev-vdW-DF2 missed our pass mark (0.2 eV and 25%, with differences under 50% off and 85% right in sign). RPBE met it. Trends between faces are barely tested. No measured case had a halogen, a precursor or a large ligand, or was on Mo or a silicide.", "A random 162 steps were searched again on PET-MAD alone, about three times as hard and from another seed. In rev-vdW-DF2 its top was over 0.1 eV lower (about 14% of a typical barrier) in 24, and that much higher in 11. Only 10 of the lower ones were converged saddles that lead to the products, and those were at most 0.5 eV lower.", "As a test of the program alone, VASP made r²SCAN+rVV10 single points on the same structures for 1099 steps of smaller fragments without spin. Its barriers differed from our DFT code's by a mean 0.004 eV (0.6% of their mean size), and by at most 0.03."], "outcome": "In DFT a rough band between a minimum of the reactants and one of the products showed no saddle above both, so the top is the highest minimum on it.", "top_above_the_reactants_eV": {"rev-vdW-DF2": 0.28, "r²SCAN+rVV10": 0.35, "optB88-vdW": 0.24, "RPBE": 0.29, "range": "0.11 eV, 38% of their mean size (0.11 eV without RPBE)"}, "reaction_energy_eV": {"rev-vdW-DF2": -0.01, "r²SCAN+rVV10": 0.0, "optB88-vdW": -0.05, "RPBE": 0.04, "range": "0.09 eV, of values near zero (0.05 eV without RPBE)", "signs": "differ, but only by RPBE's"}, "rates": {"about": "By transition-state theory, at kT/h over the highest in free energy of the top and the two sides, with no tunnelling, diffusion or count of equivalent paths. Where two fragments meet, a constant is per site, and is to be multiplied by both coverages. The adsorbate's atoms vibrate harmonically on a rigid slab, with imaginary modes and those under 50 cm⁻¹ raised to that, which understates the entropy of what is loosely bound.", "°C": [200, 300, 400], "forward": {"rev-vdW-DF2_zero_point_change_to_the_top_eV": -0.01, "rev-vdW-DF2_prefactor_over_the_top_at_300_°C_per_s": "6.0e+13", "log10_rate_constant_per_s": {"rev-vdW-DF2": [10.8, 11.4, 11.9], "r²SCAN+rVV10": [10.0, 10.8, 11.3], "optB88-vdW": [11.2, 11.7, 12.1], "RPBE": [10.8, 11.4, 11.8], "range": [1.2, 0.9, 0.8], "range_without_RPBE": [1.2, 0.9, 0.8]}}, "backward": {"rev-vdW-DF2_zero_point_change_to_the_top_eV": 0.0, "rev-vdW-DF2_prefactor_over_the_top_at_300_°C_per_s": "5.3e+13", "log10_rate_constant_per_s": {"rev-vdW-DF2": [10.6, 11.2, 11.7], "r²SCAN+rVV10": [9.9, 10.7, 11.2], "optB88-vdW": [10.5, 11.2, 11.6], "RPBE": [11.0, 11.6, 12.0], "range": [1.1, 0.9, 0.8], "range_without_RPBE": [0.7, 0.5, 0.5]}}}, "in_rev-vdW-DF2": {"apart": {"SiCH2CHCH2*": "C to 1 Si; Si to 3 Rh and 2 Si", "CH2CHCH2*": "C to 1 Si (×2)", "Si*": "Si to 4 Rh and 2 Si"}, "along_the_path": {"before": {"eV_against_the_top_on_the_structures_mesh": 0.0, "parting_C6–Si9_Å": 2.5, "bonded": "C to 1 Si; Si to 3 Rh and 2 Si"}, "top": {"eV_against_the_top_on_the_structures_mesh": 0.0, "parting_C6–Si9_Å": 2.5, "bonded": "C to 1 Si; Si to 3 Rh and 2 Si"}, "after": {"eV_against_the_top_on_the_structures_mesh": -0.01, "parting_C6–Si9_Å": 3.06, "bonded": "C to 1 Si; Si to 3 Rh and 2 Si"}}, "at_the_top": {"bonds_to_the_slab_Å": {"C1–Si(s)": [1.96], "Si9–Rh(s)": [2.4, 2.58, 2.6], "Si9–Si(s)": [2.56, 2.69]}, "own_bonds_Å": {"C1–H2": 1.1, "C1–H3": 1.1, "C1–C4": 1.47, "C4–H5": 1.1, "C4–C6": 1.37, "C6–H7": 1.09, "C6–H8": 1.09}, "bader_charge_e": -0.07, "bader_charges_e": {"C1": -0.57, "H2": 0.03, "H3": 0.04, "C4": -0.01, "H5": 0.03, "C6": -0.15, "H7": 0.04, "H8": 0.04, "Si9": 0.49}, "work_function_eV": {"clean": 4.84, "with_it": 4.48}, "d_band_centre_of_the_bonded_atoms_when_clean_eV": -2.07, "largest_move_of_a_slab_atom_Å": 0.28, "wavenumbers_cm-1": "41 68 122 136 183 193 278 289 363 496 691 729 857 917 975 1009 1042 1185 1263 1366 1411 1538 2933 2992 3027 3029 3118", "structure_Å": "C1 0.00 0.00 2.20; H2 0.52 -0.96 2.33; H3 -1.01 -0.08 2.62; C4 0.74 1.13 2.76; H5 0.19 2.08 2.84; C6 2.07 1.13 3.09; H7 2.51 1.99 3.60; H8 2.61 0.18 3.16; Si9 3.25 1.62 0.95; Si(s) -0.34 0.19 0.28; Si(s) 3.88 1.76 -1.54; Rh(s) 1.58 1.39 -0.76; Rh(s) 3.22 3.84 -0.38; Rh(s) 3.58 -0.52 -0.48; Si(s) 5.60 0.63 0.12"}}, "notes": ["Another path has a saddle in rev-vdW-DF2, at +0.17 eV from this top."], "run_times": ["a search for a fragment's poses with the learned potential PET-MAD (105 atoms): 613 s on 16 vCPUs (AMD EPYC).", "a search for a step's saddles with the learned potential PET-MAD (105 atoms): 1,451 s on 16 vCPUs (Intel Xeon).", "rev-vdW-DF2 search for a saddle and its ends in our DFT code, with the learned potential PET-MAD choosing the steps, 2 runs (105 atoms): 413 to 1,298 s each on 16 vCPUs (AMD EPYC).", "rev-vdW-DF2 relaxation of a slab in our DFT code (96 atoms): 34 s on 16 vCPUs (AMD EPYC).", "rev-vdW-DF2 single point on a slab in our DFT code, with a search for lower electronic states, 3 runs (96 to 105 atoms): 30 to 236 s each on 16 vCPUs (AMD EPYC).", "r²SCAN+rVV10 single point on a slab in our DFT code, with a search for lower electronic states, 2 runs (96 to 105 atoms): 138 to 247 s each on 16 vCPUs (AMD EPYC).", "optB88-vdW single point on a slab in our DFT code, with a search for lower electronic states, 2 runs (96 to 105 atoms): 26 to 35 s each on 16 vCPUs (AMD EPYC).", "RPBE single point on a slab in our DFT code, with a search for lower electronic states, 2 runs (96 to 105 atoms): 19 to 40 s each on 16 vCPUs (AMD EPYC, Intel Xeon).", "searches for saddles and their ends with a learned potential, and not DFT (105 atoms): 32 s on one shared H100.", "rev-vdW-DF2 force constants of an adsorbate by finite differences in our DFT code, 2 runs (105 atoms): 454 to 1,172 s each on 16 vCPUs (AMD EPYC, Intel Xeon)."]}